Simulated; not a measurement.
{"formula": "CsGdNb6Cl18", "space_group": "R3", "property": "electric field gradients and quadrupole couplings", "method": {"name": "r²SCAN+rVV10", "program": "dft", "known_error": "In our tests on 74 crystals, none a known magnet or with a U, 83 quadrupole couplings lay typically 10% from the measured ones, but small ones can be far off, and in four salts with nearly degenerate d orbitals Fe's Mössbauer splittings were mostly 1.6 to 3 times too large."}, "notes": ["The gradients are for atoms at rest. Vzz is the tensor's principal value of largest size. A coupling is the size of eQVzz/h, for the isotope's tabulated quadrupole moment Q (Stone, IAEA, INDC(NDS)-0833, 2021). A site's number counts its element's sites in the structure's order.", "Spin–orbit coupling is left out, which can move the gradients at and beside Gd. In our tests it moved some heavy elements' by next to nothing, and Bi's in Bi₂Se₃ by over half.", "The gradient at Gd is less sure than the known error says: in our tests on three metals, Gd's was 0.4 to 1.6 times the measured one.", "The gradients are those of the magnetic state, whose order, uneven filling of the orbitals or slight distortion can give a site a gradient or an asymmetry that the structure's symmetry forbids. Where it makes a site's atoms differ, the largest is given. An NQR line leaves out the hyperfine field of that order, which would split it.", "The remaining notes are on the crystal's structure and ground state.", "The gap of a halide in r²SCAN+rVV10 is typically 25 to 35% too narrow, by our tests.", "r²SCAN+rVV10 can choose the wrong magnetic order, or give one to a crystal that really has none."], "caution": "The crystal's structure or ground state is in some doubt; see the notes after the results.", "structure": {"cell": {"a": 9.343, "c": 25.647}, "sites": [["Cs", "3a", 0, 0, -0.003], ["Gd", "3a", 0, 0, 0.2725], ["Nb", "9b", 0.04, 0.1964, 0.8206], ["Nb", "9b", 0.1784, 0.7085, 0.3949], ["Cl", "9b", 0.0277, 0.2478, 0.2142], ["Cl", "9b", 0.0544, 0.2504, 0.4414], ["Cl", "9b", 0.0481, 0.2303, 0.6644], ["Cl", "9b", 0.1163, 0.6948, 0.0015], ["Cl", "9b", 0.1358, 0.7196, 0.7745], ["Cl", "9b", 0.1461, 0.7149, 0.5498]], "relaxed_in": "r²SCAN+rVV10", "starting_structure": "a guess, made by putting other elements into another crystal's structure, and relaxing or resizing it with learned potentials"}, "values": {"sites": {"Cs": {"Vzz_1e21_V_per_m2": 1.02, "asymmetry": 0.0, "isotope": "133Cs", "quadrupole_coupling_size_MHz": 0.085, "highest_NQR_line_MHz": 0.018}, "Gd": {"Vzz_1e21_V_per_m2": -1.86, "asymmetry": 0.0, "isotope": "155Gd", "quadrupole_coupling_size_MHz": 57.2, "highest_NQR_line_MHz": 28.6}, "Nb1": {"Vzz_1e21_V_per_m2": -5.55, "asymmetry": 0.2, "isotope": "93Nb", "quadrupole_coupling_size_MHz": 43.0, "highest_NQR_line_MHz": 7.14}, "Nb2": {"Vzz_1e21_V_per_m2": -4.97, "asymmetry": 0.26, "isotope": "93Nb", "quadrupole_coupling_size_MHz": 38.4, "highest_NQR_line_MHz": 6.37}, "Cl1": {"Vzz_1e21_V_per_m2": 10.2, "asymmetry": 0.23, "Vzz_axis": "towards a neighbouring Nb", "isotope": "35Cl", "quadrupole_coupling_size_MHz": 20.2, "highest_NQR_line_MHz": 10.2}, "Cl2": {"Vzz_1e21_V_per_m2": -8.87, "asymmetry": 0.54, "Vzz_axis": "at 90° to its shortest bond (to Nb)", "isotope": "35Cl", "quadrupole_coupling_size_MHz": 17.5, "highest_NQR_line_MHz": 9.18}, "Cl3": {"Vzz_1e21_V_per_m2": -8.63, "asymmetry": 0.58, "Vzz_axis": "at 88° to its shortest bond (to Nb)", "isotope": "35Cl", "quadrupole_coupling_size_MHz": 17.1, "highest_NQR_line_MHz": 8.99}, "Cl4": {"Vzz_1e21_V_per_m2": 9.85, "asymmetry": 0.42, "Vzz_axis": "towards a neighbouring Nb", "isotope": "35Cl", "quadrupole_coupling_size_MHz": 19.5, "highest_NQR_line_MHz": 10.0}, "Cl5": {"Vzz_1e21_V_per_m2": -8.78, "asymmetry": 0.57, "Vzz_axis": "at 87° to its shortest bond (to Nb)", "isotope": "35Cl", "quadrupole_coupling_size_MHz": 17.4, "highest_NQR_line_MHz": 9.14}, "Cl6": {"Vzz_1e21_V_per_m2": -8.08, "asymmetry": 0.63, "Vzz_axis": "at 89° to its shortest bond (to Nb)", "isotope": "35Cl", "quadrupole_coupling_size_MHz": 16.0, "highest_NQR_line_MHz": 8.49}}}, "ground_state": {"method": "r²SCAN+rVV10", "program": "dft", "energy_above_hull_meV_per_atom": 0, "magnetic_order": "ferromagnetic", "kind_of_order_is_decided_in_this_method": false}, "notes_on_the_results": {"notes": ["By Löwdin's projections, Cl1's p orbital along the axis of Vzz holds 1.71 electrons, and the two across it 1.88 each on average; Cl2's p orbital along the axis of Vzz holds 1.87 electrons, and the two across it 1.71 each on average; Cl4's p orbital along the axis of Vzz holds 1.73 electrons, and the two across it 1.87 each on average. These counts move charge from anions to cations, so they compare only between sites with like neighbours, and to about 0.03 electron. In our tests an imbalance of under 0.2 electron followed the gradient poorly.", "The remaining notes are on the crystal's structure and ground state.", "The magnetic order is undecided, since the lowest states are too close to rank with confidence. The spins lie 9.3 Å or more apart and hardly couple, so they would be paramagnetic at all but the lowest temperatures."]}, "run_times": {"this_property": ["r²SCAN+rVV10 single point with electric field gradients (26 atoms, 4×4×4 k-mesh, spin-polarised): 2.5 min on 16 vCPUs (AMD EPYC).", "r²SCAN+rVV10 single point (26 atoms, 4×4×4 k-mesh, spin-polarised): 4.1 min on 16 vCPUs (Intel Xeon).", "Together these used 1.8 vCPU-hours."]}}